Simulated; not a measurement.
{"property": "core-level binding energies and their shifts (XPS)", "surface": "hydroxylated wurtzite ZnO(10-10), with 3.0 terminal OH, 3.0 bridging OH and 3.0 H₂O per nm²", "species": "MoF6 (molybdenum hexafluoride), after a reaction on the surface. It has become F6MoO (with O from the slab, bonded to the surface's Zn). Within the slab 1 Zn–O and 2 O–H bonds opened and 2 O–H bonds formed.", "structure_from": "r²SCAN+rVV10 in our DFT code relaxed it, after a search with a learned potential. That search was for the whole adsorbate and met this product on the way, so other products may lie lower, and the barrier to it wasn't calculated. In that functional it lies at -2.39 eV from the clean slab and the free adsorbate.", "series": ["Core levels of the products of the adsorption of compounds of Mo on hydroxylated wurtzite ZnO(10-10), with 3.0 terminal OH, 3.0 bridging OH and 3.0 H₂O per nm², changing the ligands", "Core levels of the products of the adsorption of the compounds MF6 on hydroxylated wurtzite ZnO(10-10), with 3.0 terminal OH, 3.0 bridging OH and 3.0 H₂O per nm², changing the central atom M", "Core levels of the products of the adsorption of MoF6 on wurtzite ZnO(10-10), changing how the surface is ended"], "slab": "The slab was cut from the bulk crystal, with 4 bilayers, of which the lowest 2 are held. Water was partly split on it, at places that were sought with the learned potential PET-MAD and ranked in r²SCAN+rVV10. Its back has the same ending, which is held too. Here its cell has 32 H, 80 O, 64 Zn, Mo and 6 F in all, on 1.34 nm², which makes 0.75 of the added species per nm².", "definition": "A binding energy is the energy that takes one electron out of that atom's core shell, with the other electrons relaxed and the nuclei held, as in the main line of an X-ray photoelectron spectrum (XPS). It counts from the clean face's vacuum level, with the substrate's own lines held where they are on the clean face, as spectra are aligned in practice. A measured spectrum counts from the sample's Fermi level, and so lies several eV lower, so it's the distances between the lines here, the substrate's included, that compare with one. A shift is this line less the other, so that a positive one is a higher binding energy. Its initial-state part is the change in the depth of the shell's Kohn–Sham level without a hole, and its final-state part is the rest, which is negative where the hole is better screened. Satellites, multiplets and vibrations are left out.", "method": "Plane-wave PAW DFT in VASP 6.6.1, in r²SCAN, HSE06 and PBEsol, all on that one structure, with a cutoff of 450 eV, real-space projectors, Gaussian smearing of 0.05 eV, the Γ point, and the Coulomb kernel cut off across the vacuum. The PAW files are H, O, Zn, Mo_sv and F. Each energy is the difference of two self-consistent total energies, with and without the hole (ΔSCF). The hole is spherical and has no spin, and the rest of the core is frozen. The runs have no spin. The electron leaves the slab. Our own classical correction turns the thin slab, with a hole in every cell, into a thick solid with one hole. It treats the hole as a charge in a layered dielectric (after Komsa and Pasquarello, Phys. Rev. Lett. 110, 095505, 2013), whose permittivity is the slab's own answer to a field in r²SCAN. With a hole the bands' fillings are held, with few or no empty bands, so VASP's warnings of too few bands and of their order are expected. The energy is minimised until a step gains under 3 meV, or for at most 16 steps (twice, if those still gain over 30), in PBEsol from the ground state's orbitals, and then in each other functional from the last one's. That aims at the state which grows out of the ground state, though where the hole pulls an empty level down, electrons can drift into it. Charges are Bader's, from critic2, and count the hole's own. They're only a rough guide to a shift, since a hole makes its atom's basin swell, and the border between two atoms of one element moves easily. So a species' gain of Bader electrons overstates what the hole draws from the slab, most of all where its atom is bonded to the surface. A bond here is a distance within about 0.4 Å of the sum of two covalent radii.", "scale": "", "known_errors": "Our lab check was on OH, water and small molecules on oxides, half of them on TiO₂. r²SCAN missed 14 measured shifts between two lines of one element in one sample by 0.30 eV on average, or 11% of their mean size (HSE06 by 0.31 eV and PBEsol by 0.29 eV), and by 1.1 at most, and had the right sign in 14 of the 14 of 0.2 eV or more. It missed 4 distances between lines of unlike elements by 0.34 eV on average, or 0.16% (HSE06 by 0.26 eV and PBEsol by 0.53 eV), and by 0.5 at most. That met our own marks. It had no case like this one, with such a species on this sort of substrate, so these values' errors may be larger. A transition metal's own line in a compound is less sure: r²SCAN missed 6 measured shifts of Ti, Cr, Fe and Co between gases by 0.45 eV on average, or 18% (HSE06 by 0.30 eV). The scale of Mo and Zn is set in a metallic crystal, and carries over to other materials less well. On such scales r²SCAN's binding energies of gases were off from measurements by -0.1 to +0.1 eV for Sn, -1.2 to -0.3 eV for Ti, -1.1 to -0.3 eV for Cr, +0.3 to +0.4 eV for Fe and +0.2 to +0.9 eV for Co (at most 0.3%), and no other element was tested. A distance between such a line and another element's has that error too, and shifts between like compounds should be surer. On the molecules by which we chose the PAW files, r²SCAN's shifts differed on average from those of all-electron PySCF, whose whole core relaxes, by 0.17 eV for Mo (3%; 4 molecules; 0.04 eV in the final-state part alone), 0.03 eV for F (3%; 8 molecules; 0.01 eV in the final-state part alone), 0.14 eV for Zn (6%; 3 molecules; 0.29 eV in the final-state part alone) and 0.03 eV for O (2%; 8 molecules; 0.05 eV in the final-state part alone). In tests on a few insulators and semiconductors, a line moved by 0.03 eV on average and 0.16 at most with the holes twice as far apart, at the same coverage (21 holes, in PBEsol); by 0.03 eV on average and 0.10 at most with a thicker slab (9 holes, in PBEsol); by 0.01 eV on average and 0.08 at most with a finer k-mesh (15 holes, in PBEsol); by 0.03 eV on average and 0.13 at most with a cutoff of 600 eV and exact projectors (9 holes, in r²SCAN). Between our thin slabs of one compound, the distance of the substrate's own lines from each other varies by up to about 0.4 eV (0.7 in SrTiO₃). No shift of a surface species from a free molecule was checked against measurements, and such a one also has the error of the face's vacuum level. The lines are for this coverage, and include the field of the species in the other cells. In three PBEsol tests outside metals, a quarter of the coverage moved a line by 0.14 to 0.37 eV, or 14 to 27% of the species' change to the vacuum level. A line also depends on its structure: bonds 0.02 Å shorter moved one molecule's Hf 4f by 0.22 eV.", "substrate": {"about": "Its own lines are of a hole on one atom near the clean slab's middle, which is only 6 Å under its outermost atoms, moved by their initial-state shifts to the mean of that element's atoms there.", "binding_energy_eV": {"Zn 2p3/2": {"r²SCAN": 1025.69, "HSE06": 1025.85, "PBEsol": 1025.55}, "O 1s": {"r²SCAN": 534.95, "HSE06": 534.95, "PBEsol": 535.05}}, "electronic_permittivity_in_the_slab's_middle_in_r²SCAN": 4.2, "change_of_the_vacuum_level_from_the_clean_face's_in_r²SCAN_eV": 1.1}, "lines": [{"line": "Mo 3d5/2", "atom": "Mo1", "which_is": "Mo in F6Mo, bonded to 6 F, and to O of the surface", "atoms_like_it_with_itself": 1, "bond_lengths_ang": {"F": [1.86, 1.87, 1.91, 2.04, 2.1, 2.13], "surface O": [1.68]}, "height_over_the_clean_face's_outermost_heavy_atom_ang": 1.6, "doubt": "Its energy was slow to settle, probably as electrons drifted into a level that the hole pulls down. So every functional's value may include some or all of that transfer, and a measured line may be split, or lie higher. The functionals differ by over 1 eV, which is far more than usual.", "binding_energy_eV": {"r²SCAN": 238.52, "HSE06": 239.65, "PBEsol": 237.96}, "shifts": [{"from": "free MoF6's Mo bonded to 6 F", "eV": {"r²SCAN": -5.15, "HSE06": -5.18, "PBEsol": -4.95}, "initial-state_part_in_r²SCAN_eV": -3.19, "final-state_part_in_r²SCAN_eV": -1.96}], "in_r²SCAN": {"bader_charge_without_and_with_the_hole_e": [3.01, 2.71], "species'_gain_of_bader_electrons_with_the_hole": 0.7, "correction_for_the_hole's_images_already_included_eV": 2.85}}, {"line": "F 1s", "atom": "F2", "which_is": "F in F6Mo, bonded to Mo, and to Zn of the surface", "atoms_like_it_with_itself": 3, "bond_lengths_ang": {"Mo": [2.04], "surface Zn": [2.17]}, "height_over_the_clean_face's_outermost_heavy_atom_ang": 0.2, "binding_energy_eV": {"r²SCAN": 688.99, "HSE06": 689.01, "PBEsol": 688.88}, "shifts": [{"from": "free MoF6's F bonded to Mo", "eV": {"r²SCAN": -4.15, "HSE06": -4.2, "PBEsol": -4.21}, "initial-state_part_in_r²SCAN_eV": -3.06, "final-state_part_in_r²SCAN_eV": -1.09}], "in_r²SCAN": {"bader_charge_without_and_with_the_hole_e": [-0.73, -0.03], "species'_gain_of_bader_electrons_with_the_hole": 0.25, "range_of_the_like_atoms'_initial-state_shifts_from_this_one_eV": [-0.13, 0.09], "correction_for_the_hole's_images_already_included_eV": 2.88}}, {"line": "F 1s", "atom": "F3", "which_is": "F in F6Mo, bonded to Mo", "atoms_like_it_with_itself": 3, "bond_lengths_ang": {"Mo": [1.87]}, "height_over_the_clean_face's_outermost_heavy_atom_ang": 1.9, "binding_energy_eV": {"r²SCAN": 689.22, "HSE06": 689.28, "PBEsol": 689.16}, "shifts": [{"from": "free MoF6's F bonded to Mo", "eV": {"r²SCAN": -3.92, "HSE06": -3.93, "PBEsol": -3.94}, "initial-state_part_in_r²SCAN_eV": -2.85, "final-state_part_in_r²SCAN_eV": -1.07}], "in_r²SCAN": {"bader_charge_without_and_with_the_hole_e": [-0.58, 0.04], "species'_gain_of_bader_electrons_with_the_hole": 0.25, "range_of_the_like_atoms'_initial-state_shifts_from_this_one_eV": [-0.08, 0.02], "correction_for_the_hole's_images_already_included_eV": 3.06}}, {"line": "Zn 2p3/2", "atom": "Zn4", "which_is": "surface Zn bonded to 3 O, and to 3 F of the species", "atoms_like_it_with_itself": 1, "bond_lengths_ang": {"O": [1.98, 2.0, 2.03], "species F": [2.13, 2.17, 2.18]}, "height_over_the_clean_face's_outermost_heavy_atom_ang": -1.5, "binding_energy_eV": {"r²SCAN": 1025.94, "HSE06": 1026.12, "PBEsol": 1025.73}, "shifts": [{"from": "the substrate's own line", "eV": {"r²SCAN": 0.26, "HSE06": 0.27, "PBEsol": 0.18}, "initial-state_part_in_r²SCAN_eV": -0.34, "final-state_part_in_r²SCAN_eV": 0.6}], "in_r²SCAN": {"bader_charge_without_and_with_the_hole_e": [1.39, 2.01], "correction_for_the_hole's_images_already_included_eV": 2.67}}, {"line": "O 1s", "atom": "O5", "which_is": "surface O bonded to Mo of the species", "atoms_like_it_with_itself": 1, "bond_lengths_ang": {"species Mo": [1.68]}, "hydrogen_bonds": ["accepted from O, 1.86 Å from the H"], "height_over_the_clean_face's_outermost_heavy_atom_ang": 2.0, "doubt": "Its energy was slow to settle, probably as electrons drifted into a level that the hole pulls down. So every functional's value may include some or all of that transfer, and a measured line may be split, or lie higher. ", "binding_energy_eV": {"r²SCAN": 536.2, "HSE06": 536.45, "PBEsol": 536.15}, "shifts": [{"from": "the substrate's own line", "eV": {"r²SCAN": 1.25, "HSE06": 1.5, "PBEsol": 1.11}, "initial-state_part_in_r²SCAN_eV": 0.91, "final-state_part_in_r²SCAN_eV": 0.34}], "in_r²SCAN": {"bader_charge_without_and_with_the_hole_e": [-0.78, -0.51], "correction_for_the_hole's_images_already_included_eV": 3.03}}, {"line": "O 1s", "atom": "O6", "which_is": "surface O bonded to H and 3 Zn", "atoms_like_it_with_itself": 1, "bond_lengths_ang": {"H": [0.98], "Zn": [2.0, 2.04, 2.04]}, "hydrogen_bonds": ["donated to O, 1.86 Å from the H"], "height_over_the_clean_face's_outermost_heavy_atom_ang": -1.6, "binding_energy_eV": {"r²SCAN": 537.12, "HSE06": 537.19, "PBEsol": 537.02}, "shifts": [{"from": "the substrate's own line", "eV": {"r²SCAN": 2.16, "HSE06": 2.24, "PBEsol": 1.97}, "initial-state_part_in_r²SCAN_eV": 1.23, "final-state_part_in_r²SCAN_eV": 0.93}], "in_r²SCAN": {"bader_charge_without_and_with_the_hole_e": [-1.35, -0.86], "correction_for_the_hole's_images_already_included_eV": 2.63}}], "agreement_of_the_functionals": {"shifts_whose_sign_they_agree_on": 6, "shifts_whose_sign_they_disagree_on": 0, "their_mean_span": "0.18 eV, or 6% of the shifts' mean size"}, "clean_face's_top_atoms'_binding_energies_in_r²SCAN_eV": ["O bonded to H and Zn, 0.0 Å deep: 536.17", "Zn bonded to 4 O, 1.6 Å deep: 1026.02", "O bonded to 2 H and Zn, 0.0 Å deep: 537.30", "O bonded to H and 3 Zn, 1.6 Å deep: 536.60", "O bonded to 3 Zn, 1.6 Å deep: 534.72", "O bonded to 4 Zn, 2.6 Å deep: 534.95", "Zn bonded to 4 O, 2.6 Å deep: 1025.92"], "structure": {"about": "In Å, with z along the outward normal. The atoms with lines are numbered, and the rest of the species and the slab's nearest atoms follow.", "cell_ang": [[12.903, 0.0, 0.0], [0.0, 10.392, 0.0], [0.0, 0.0, 27.0]], "atoms": ["Mo1 0.00 0.00 0.00", "F2 1.33 0.70 -1.37", "F3 -0.30 1.82 0.28", "Zn4 0.22 0.14 -3.15", "O5 -1.41 -0.81 0.43", "O6 -2.99 -3.15 -3.24", "F 1.44 -1.24 0.21", "F -0.02 -1.35 -1.64", "F -1.19 0.69 -1.58", "F 0.56 0.25 1.75", "H -3.04 -2.65 -2.40", "H 0.21 -2.78 -2.43", "H 2.83 -1.04 -0.94", "H -2.85 -0.90 -0.74", "O 1.81 -0.52 -4.13", "O -1.39 -0.50 -4.16", "Zn -3.03 -5.15 -3.24", "O 0.25 2.15 -3.42", "Zn -4.61 -2.40 -4.23", "Zn -1.35 -2.43 -4.21", "Zn -2.92 0.22 -3.09", "H 0.31 2.58 -2.53", "O 0.23 -3.24 -3.29", "H 0.04 4.12 -0.85", "O -3.39 -1.04 -1.55", "Zn 3.40 0.17 -3.13", "O 3.56 -1.09 -1.58", "O -3.03 2.13 -3.23", "O -1.41 -5.67 -4.17", "O 0.61 4.12 -1.63", "H 3.51 -2.00 -2.02", "O 3.48 2.07 -3.22", "O -4.65 -5.67 -4.21", "H -4.40 -1.02 -1.35"]}, "run_times": ["the ground state of a slab in VASP, in PBEsol and then r²SCAN and then HSE06, with its answer to a field (183 atoms): 5,764 s on 16 vCPUs (AMD EPYC).", "a core hole of a slab in VASP, in PBEsol and then r²SCAN and then HSE06, 6 runs (183 atoms): 3,423 to 8,338 s each on 16 vCPUs (AMD EPYC, Intel Xeon)."]}